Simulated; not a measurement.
{"formula": "Pd3Cu3In2", "space_group": "Pmmm", "property": "relaxed structure and formation energy", "method": {"name": "r²SCAN", "program": "dft", "known_error": "On alloys and other crystals with few anions or none in our tests, it missed measured formation enthalpies by 0.05 eV per atom and volumes by 1.5% on average. Its competing phases and elements may have used any of our builds. Put on one zero, their energies agreed within 0.13 meV per atom in nine of ten, but about one magnetic run in fifty ended in another state."}, "notes": ["A learned potential took the relaxation's first steps, and DFT finished it. No distortion of lower symmetry was looked for, except any that an order of spins or orbitals brings, so the crystal may be unstable against one.", "The hull is built from a list of measured and predicted phases of these elements, in the same method. Most of those were relaxed by a learned potential and then loosely by DFT, which in a few left the potential's cell as it was.", "In our tests the cohesive energies of 22 transition metals missed by 0.4 eV per atom on average, and a compound carries its elements' errors in proportion.", "The states at the Fermi level are averaged over about 0.1 eV.", "A label such as Pd1 counts that element's sites, in the structure's order.", "The formation energy is relative to fcc Pd (ferromagnetic in r²SCAN, unlike the real metal; the moments lower that metal by about 10 meV per Pd atom), fcc Cu and tetragonal In.", "Our list of phases has no other structure of this formula, so none was compared."], "structure": {"cell": {"a": 3.975, "b": 3.961, "c": 7.581}, "sites": [["Pd", "1a", 0, 0, 0], ["Pd", "1c", 0, 0, 0.5], ["Pd", "1f", 0.5, 0.5, 0], ["Cu", "1h", 0.5, 0.5, 0.5], ["Cu", "2s", 0.5, 0, 0.2538], ["In", "2r", 0, 0.5, 0.2503]], "relaxed_in": "r²SCAN", "before_relaxation": {"source": "a calculated one from the Alexandria database", "space_group": "Pmmm", "cell": {"a": 4.005, "b": 4.026, "c": 7.69}, "sites": [["Pd", "1a", 0, 0, 0], ["Pd", "1c", 0, 0, 0.5], ["Pd", "1f", 0.5, 0.5, 0], ["Cu", "1h", 0.5, 0.5, 0.5], ["Cu", "2s", 0.5, 0, 0.2519], ["In", "2r", 0, 0.5, 0.2503]]}}, "values": {"formation_energy_eV_per_atom": -0.309, "energy_above_hull_meV_per_atom": 59, "cohesive_energy_eV_per_atom": 3.91, "band_gap_eV": 0.0, "states_at_fermi_level_per_eV_per_atom": 0.27, "unenhanced_sommerfeld_coefficient_mJ_per_K2_per_mol_of_atoms": 0.65, "density_g_per_cm3": 10.29, "volume_Å3_per_atom": 14.92, "magnetic_order": "none", "dimensions_of_bonding": 3, "is_polar": false, "nearest_neighbours_Å": {"Cu–Cu": 2.72, "Pd–Cu": 2.73, "Pd–In": 2.74}, "neighbours": {"Pd1": "4 In at 2.74 Å, 4 Cu at 2.77 Å and 4 Pd at 2.81 Å [cuboctahedron]", "Pd2": "8 Cu (4 at 2.73 and 4 at 2.81 Å) and 4 In at 2.74 Å [cuboctahedron]", "Pd3": "4 In at 2.75 Å, 4 Cu at 2.76 Å and 4 Pd at 2.81 Å [cuboctahedron]", "Cu1": "4 Cu at 2.72 Å, 4 In at 2.74 Å and 4 Pd at 2.81 Å [cuboctahedron]", "Cu2": "2 Cu at 2.72 Å, 6 Pd (2 at 2.73, 2 at 2.76 and 2 at 2.77 Å) and 4 In at 2.81 Å [cuboctahedron]", "In": "6 Pd (4 at 2.74 and 2 at 2.75 Å) and 6 Cu (2 at 2.74 and 4 at 2.81 Å) [cuboctahedron]"}, "shortest_distances_of_other_pairs_Å": {"In–In": 3.79}, "lowest_mixture_of_other_formulas": [{"formula": "Pd13In9", "space_group": "P-3m1", "share_of_atoms": 0.55, "formation_energy_eV_per_atom": -0.588, "structure_is_by_analogy": true}, {"formula": "Cu", "share_of_atoms": 0.35}, {"formula": "Pd2CuIn", "space_group": "I4/mmm", "share_of_atoms": 0.1, "formation_energy_eV_per_atom": -0.442, "structure_is_from": "OQMD"}], "energy_above_that_mixture_meV_per_atom": 59}, "notes_on_the_results": {"notes": ["No lower state came from starting with parallel spins."]}, "run_times": {"relaxation_and_ground_state": ["The learned potential PET-MAD, first guess at the structure, which DFT may not use (8 atoms): 9 s on 4 vCPUs (Intel Xeon).", "r²SCAN single point, 5 runs (8 atoms): from 10 s (280 k-points, light settings) to 24 s (800 k-points) on 4 vCPUs (AMD EPYC), summing to 76 s.", "r²SCAN relaxation, 2 runs (8 atoms, 5 steps): 7 s (320 k-points) and 11 s (800 k-points) on 16 vCPUs (AMD EPYC).", "r²SCAN single point with band energies (8 atoms, 392 k-points, bands at 304 k-points): 8 s on 16 vCPUs (AMD EPYC).", "Together these used 13 vCPU-minutes."]}}